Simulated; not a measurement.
{"formula": "BaLa2S4", "space_group": "Pnma", "property": "dielectric response", "method": {"name": "r²SCAN perturbation theory for the field, and r²SCAN+rVV10 finite displacements for the vibrations, at 0 K", "program": "dft", "known_error": "In our tests against measurements, in r²SCAN, electronic permittivities of main-group and closed-shell compounds were typically 4% too high (65 crystals), and static ones under 20 were 4% off (85, mostly measured at room temperature)."}, "notes": ["The indices and the reflectance, at normal incidence, hold well below the gap and above the vibrations, and the polarisability is by Clausius and Mossotti's relation. A single permittivity is a mean over directions, and the single index and the reflectance follow from the mean electronic permittivity. The principal indices are listed lowest first, and the birefringence is their spread.", "Tensors have x along a and y in the plane of a and b, and a Born tensor is that of the atom at its site's listed position, with a row for each direction of the field. An element's sites are numbered in the structure's order.", "The listed frequencies are harmonic, at Γ and transverse, with each degenerate set given once. Stability away from Γ wasn't calculated.", "The remaining notes are on the crystal's structure and ground state.", "The gap in r²SCAN+rVV10 is typically 20 to 30% too narrow, by our tests."], "values": {"static_permittivity": 15.8, "electronic_permittivity": 5.66, "ionic_permittivity": 10.1, "refractive_index": 2.38, "principal_refractive_indices": [2.374, 2.376, 2.389], "birefringence": 0.015, "reflectance_below_the_gap": 0.167, "electronic_polarisability_Å3_per_formula_unit": 28.2, "static_permittivity_tensor": [[16.8, 0, 0], [0, 15.6, 0], [0, 0, 15.0]], "electronic_permittivity_tensor": [[5.64, 0, 0], [0, 5.71, 0], [0, 0, 5.64]], "born_charges_e": [{"site": "Ba", "mean": 2.68, "tensor": [[2.78, 0, 0.07], [0, 2.56, 0], [0.07, 0, 2.7]]}, {"site": "La1", "mean": 4.02, "tensor": [[3.83, 0, 0.33], [0, 4.11, 0], [0.22, 0, 4.11]]}, {"site": "La2", "mean": 3.96, "tensor": [[3.75, 0, 0.27], [0, 4.47, 0], [0.07, 0, 3.65]]}, {"site": "S1", "mean": -2.71, "tensor": [[-2.21, 0, -0.51], [0, -2.79, 0], [-0.57, 0, -3.12]]}, {"site": "S2", "mean": -2.67, "tensor": [[-2.73, 0, 0.19], [0, -2.63, 0], [0.15, 0, -2.64]]}, {"site": "S3", "mean": -2.67, "tensor": [[-2.88, 0, 0.11], [0, -2.85, 0], [0.14, 0, -2.29]]}, {"site": "S4", "mean": -2.61, "tensor": [[-2.55, 0, -0.14], [0, -2.86, 0], [-0.2, 0, -2.41]]}], "infrared_active_frequencies_cm-1": [49, 49, 63, 69, 69, 82, 94, 94, 103, 106, 120, 125, 141, 142, 160, 175, 175, 186, 188, 190, 201, 203, 211, 231, 235, 236, 246, 260, 274, 275, 299, 304], "permittivity_that_each_adds": [0.02, 0.47, 0.03, 0.01, 0.0, 0.01, 0.0, 0.29, 0.39, 0.41, 0.31, 0.01, 0.22, 0.02, 1.19, 1.88, 0.14, 1.41, 1.93, 0.0, 0.03, 0.59, 0.15, 0.09, 0.36, 0.12, 0.0, 0.0, 0.04, 0.01, 0.0, 0.01], "other_optical_frequencies_cm-1": [44, 53, 56, 62, 62, 66, 67, 71, 76, 77, 77, 80, 82, 83, 87, 104, 112, 115, 117, 135, 141, 147, 148, 159, 165, 165, 174, 182, 185, 186, 187, 200, 200, 204, 211, 212, 216, 222, 229, 230, 230, 231, 234, 237, 250, 258, 287, 302, 303], "highest_polar_longitudinal_frequency_cm-1": 311}, "structure": {"cell": {"a": 11.976, "b": 4.318, "c": 14.998}, "sites": [["Ba", "4c", 0.236, 0.25, 0.1559], ["La", "4c", 0.3951, 0.25, 0.3995], ["La", "4c", 0.4379, 0.25, 0.8888], ["S", "4c", -0.0037, 0.25, 0.2815], ["S", "4c", 0.1503, 0.25, 0.5085], ["S", "4c", 0.2253, 0.25, 0.8116], ["S", "4c", 0.4406, 0.25, 0.5855]], "relaxed_in": "r²SCAN+rVV10", "starting_structure": "a calculated one from the Alexandria database"}, "ground_state": {"method": "r²SCAN+rVV10", "program": "dft", "energy_above_hull_meV_per_atom": 0, "magnetic_order": "none"}, "notes_on_the_results": {"notes": ["Of the 10.1 that the ions add to the mean permittivity, 1.93 comes from the vibration at 188 cm⁻¹ (kinetic energy 71% S and 28% La), 1.88 from that at 175 cm⁻¹ (80% S and 17% La) and 1.41 from that at 186 cm⁻¹ (87% S and 10% La). The lowest vibration that adds 0.1 or more is at 49 cm⁻¹ (72% La and 23% S), and adds 0.47. The polar vibrations' mean frequency, weighted by what each adds and taken over inverse squares, is 132 cm⁻¹.", "The lowest optical vibration's kinetic energy is 52% La, 30% Ba and 18% S, and the highest one's 89% S and 11% La.", "The structure's symmetry forbids piezoelectricity."]}, "run_times": {"this_property": ["r²SCAN+rVV10 finite-difference Γ-point phonons with their ground state (28 atoms, 20 k-points): 4.0 min on 16 vCPUs (AMD EPYC).", "r²SCAN DFPT permittivity and Born charges with their ground state (28 atoms, 20 k-points, further k-points of its own for the field's response): 55 s on 16 vCPUs (AMD EPYC).", "Together these used 79 vCPU-minutes."]}}